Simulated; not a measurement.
{"formula": "Ag3OsCl2F6", "space_group": "C2/m", "property": "altermagnetism and spin splitting", "method": {"name": "r²SCAN", "program": "dft", "known_error": "Its classing of a given order agreed with a second analysis for all 137 antiferromagnets in our tests, so it is as sure as the calculated order and structure."}, "notes": ["The values leave out spin–orbit coupling.", "The remaining notes are on the crystal's structure and ground state.", "With spin–orbit coupling a gap in r²SCAN is usually too narrow, so it needn't be nearer the real one than the gap without.", "The magnetic orders were compared without spin–orbit coupling, which is strong on Os, and can change which is lowest.", "r²SCAN can choose the wrong magnetic order, or give one to a crystal that really has none."], "caution": "The crystal's structure or ground state is in some doubt; see the notes after the results.", "values": {"is_altermagnet": false, "largest_spin_moment_within_a_sphere_μB": 1.37}, "structure": {"cell": {"a": 13.401, "b": 6.974, "c": 4.568, "beta": 92.09}, "sites": [["Ag", "2a", 0, 0, 0], ["Ag", "4f", 0.25, 0.25, 0.5], ["Os", "2d", 0, 0.5, 0.5], ["Cl", "4i", 0.1817, 0, 0.1661], ["F", "4i", 0.3865, 0, 0.7342], ["F", "8j", 0.063, 0.3045, 0.7277]], "relaxed_in": "r²SCAN", "starting_structure": "a calculated one from the Alexandria database"}, "ground_state": {"method": "r²SCAN", "program": "dft", "energy_above_hull_meV_per_atom": 4, "magnetic_order": "antiferromagnetic"}, "notes_on_the_results": {"notes": ["In the calculated order, spins are opposed in all of the Os–Os pairs at 4.57 Å. The real crystal's pattern can be another.", "It isn't an altermagnet, since a translation takes one spin's atoms to the other's, which makes the two spins' bands the same at every k-point. None of the orders that were searched is one.", "The remaining notes are on the crystal's structure and ground state.", "Without a U, the gap in r²SCAN of a compound with moments on an open d shell can be several times too narrow."]}}